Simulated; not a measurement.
{"formula": "ZnInGeAs3", "space_group": "Cm", "property": "point defect", "of": {"defect": "O on As's site", "site": ["As", "2a", 0.8328, 0, 0.5982]}, "method": {"name": "r²SCAN+rVV10 supercell at one k-point, searched from several starting structures in PBEsol, corrected for its size, and set against HSE06's band edges", "program": "VASP 6.6.1, with our DFT code for the band edges and the permittivity, and pydefect 0.10.1 for the correction", "known_error": "Twenty donors' levels were 0.15 eV from measured ones on average, but the seven deeper than 0.1 eV were 0.4 off and the worst 1.4; formation energies were 0.5 eV off for Schottky and Frenkel pairs, nearly all in halides, and a like calculation of neutral oxygen vacancies was 0.8 eV off; those tests had no host whose gap r²SCAN closes."}, "notes": ["O₂ is taken as no richer than at 1000 K and 1 bar, and all else is at 0 K."], "caution": "Some of these results are doubtful; see the notes after them.", "structure": {"cell": {"a": 13.531, "b": 4.082, "c": 5.804, "beta": 115.29}, "sites": [["Zn", "2a", 0, 0, 0], ["In", "2a", 0.3321, 0, 0.3172], ["Ge", "2a", 0.662, 0, 0.6373], ["As", "2a", 0.1545, 0, 0.8793], ["As", "2a", 0.5065, 0, 0.229], ["As", "2a", 0.8328, 0, 0.5982]], "relaxed_in": "r²SCAN+rVV10", "starting_structure": "a calculated one from the Alexandria database"}, "values": {"host_band_gap_eV": 0.3, "stable_charges": [1, 0], "transition_levels": [{"charges": "+1/0", "above_valence_band_eV": 0.3, "below_conduction_band_eV": 0.0, "kind": "shallow donor"}], "formation_energy_with_fermi_level_at_valence_band_top_eV": {"+1": 1.51, "0": 1.81, "-1": 2.23}, "formation_energy_with_fermi_level_in_mid_gap_eV": 1.66, "growth_for_these_energies": {"favours_the_defect": "most", "chemical_potentials_from_elements_at_0_K_eV": {"O": -2.85, "As": -0.12}, "in_equilibrium_with": ["the phases into which the crystal would decompose, in its place", "elemental Ge", "solid ZnGeAs₂ from the Materials Project", "solid Zn₂GeO₄ from Alexandria"]}}, "ground_state": {"method": "r²SCAN+rVV10", "program": "our DFT code", "energy_above_hull_meV_per_atom": 26, "magnetic_order": "none"}, "notes_on_the_results": {"notes": ["Charges from +1 to −1 were calculated, in a supercell of 48 atoms whose images lie 10.0 Å apart. There, at one mean-value k-point, away from Γ, VASP relaxed 13 defect structures with PBEsol, and then, with r²SCAN+rVV10, the best at each charge that the defect held. A relaxation stops, often at its first step in the second functional, once it is predicted to gain under 4 meV more in the first or 8 meV in the second, and that gain is counted. One that runs out of steps may have up to 50 meV left. The size correction (after Kumagai and Oba) uses a static permittivity of 14.4 to 15.1 by axis, from our DFT code's perturbation theory with r²SCAN. That functional gives this crystal next to no gap, so the permittivity is a rough one, from a coarse k-mesh that avoids the points of high symmetry. Of three sites it is on the one that is lowest at a charge of +1, by 0.06 and 0.94 eV in PBEsol. Its other charges were started only there, and on another site its levels may differ.", "Aligned by the mean electrostatic potential, HSE06's valence-band top lies 0.17 eV below r²SCAN+rVV10's, and its conduction-band bottom 0.14 eV above r²SCAN+rVV10's, whose gap is 0.00 eV with the supercell's settings. Since its bands meet or nearly do, r²SCAN+rVV10's edges needn't be the same states as HSE06's, so whatever rests on them is rough. Unless it is said below, a deep level stays put while those edges move, so its depth changes by that edge's shift.", "The level (+1/0) is shallow: no deeper state of its electron was found by a search that began in PBEsol, and a hydrogen-like model with a calculated band mass of 0.069 free-electron masses binds it by under 0.01 eV. No negative state was found to be stable in the gap (though the crossing (+1/−1) lies only 0.06 eV inside the conduction band).", "At a charge of +1, it has 1 Ge at 1.96 Å, 2 In at 2.34 Å and 1 Zn at 2.41 Å, where As had 1 Ge at 2.42 Å, 1 Zn at 2.46 Å and 2 In at 2.61 Å, and lies 0.3 Å off the site.", "At a charge of −1 it or the atoms near it can rearrange, but the best such structure that was found misses being stable by 0.12 eV where it comes nearest: it has 1 Zn at 2.00 Å and 2 In at 2.13 Å, where As had 1 Ge at 2.42 Å, 1 Zn at 2.46 Å and 2 In at 2.61 Å (of which 1 Ge is now 2.80 Å away), and lies 0.8 Å off the site.", "These energies put the crystal 26 meV per atom above its competing phases of other formulas, which is within the functional's error, so it is taken as level with them, which narrows the chemical potentials' range or fixes them.", "With so narrow a gap in r²SCAN the bands are far from parabolic, so the band mass is rough, and so is a shallow level's depth. Only the nearest neighbours are listed, so longer bonds may be left out.", "The remaining notes are on the crystal's structure and ground state.", "The ground state's bands, in r²SCAN+rVV10, touch or overlap only slightly, and that functional can close a real gap."]}, "run_times": {"this_property": ["Our DFT code, r²SCAN single point, 2 runs (6 atoms): 9 s (64 k-points) and 33 s (576 k-points) on 4 vCPUs.", "Our DFT code, r²SCAN single point with band energies, 2 runs (6 atoms, 320 k-points): 16 s (bands at 414 k-points) and 26 s (bands at 1,353 k-points) on 16 vCPUs (AMD EPYC).", "Our DFT code, r²SCAN single point with band energies, 2 runs (6 atoms): 9 s (135 k-points, bands at 4 k-points) and 12 s (320 k-points, bands at 15 k-points) on 4 vCPUs (AMD EPYC).", "Our DFT code, HSE06 single point with band energies, 4 runs (6 atoms, 135 k-points): from 96 s (bands at 4 k-points) to 2.7 min (bands at 6 k-points) on 16 vCPUs (AMD EPYC), summing to 9.1 min.", "Our DFT code, r²SCAN DFPT permittivity and Born charges with their ground state (6 atoms, 72 k-points): 81 s on 16 vCPUs (AMD EPYC).", "Our DFT code, r²SCAN DFPT Γ-point phonons with their ground state (6 atoms, 72 k-points): 6.0 min on 16 vCPUs (AMD EPYC).", "pydefect, finite-size charge corrections, 12 runs: 1 to 3 s each on 4 vCPUs (AMD EPYC), summing to 24 s.", "Its runs, timed or not, include those on the perfect crystal, and any on an element, but not those behind its hull of competing phases."]}}